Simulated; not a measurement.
{"property": "how strain changes a point defect's energies", "host": "B2 NiAl", "formula": "NiAl", "defect": "Zn on a site of Al", "symbol": "Zn_Al", "method": "Plane-wave PAW DFT, in a supercell of 128 sites with 6×6×6 k-points, Methfessel–Paxton smearing of 0.2 eV and the defect's own symmetry, at 0 K and without vibrations, dispersion or spin–orbit coupling. It started on that site and was rattled and relaxed, and no other site was searched. PBEsol relaxed the atoms to 0.005 eV/Å without strain, and to 0.01 at each strain of the series. r²SCAN and RPBE each moved the atoms again, without strain. Each method has its own lattice and elastic constants, and its cutoff's middle is 390 eV in PBEsol, 570 eV in r²SCAN and 390 eV in RPBE. Each relaxed cell was searched for lower electronic states of that symmetry. A strained one starts from the unstrained structure and magnetic order, so another form may come lower under strain. Dipoles come from the stress less the perfect supercell's, averaged over the defect's own symmetry.", "known_error": "On about 4×4×4 k-points the main method (PBEsol, or RPBE in Fe, Co and Ni) missed 63 measured volumes of solutes and vacancies in elemental metals by just over 25% of their mean size on average, with every clear sign right, which narrowly fails a mark that was set beforehand. It was worst in iron and for both vacancies that were checked, whose contractions came out about twice the measured ones. No compound was checked. The series' departures from straight lines depend on the k-mesh, and are unsure.", "definitions": "Strain and stress are positive in tension. The conventional cell's a lies along x and its b in the plane of x and y, and tensors are listed as xx, yy, zz, yz, xz and xy. The elastic dipole is minus the formation energy's slope in the strain, with the atoms' chemical potentials fixed. The relaxation volume is that energy's slope in the pressure, where 1 Å³ is 6.24 meV/GPa. It's the crystal's change of volume at a fixed number of sites. An atom's listed neighbours are only its nearest, and may leave out bonds that are over about a tenth longer. Under biaxial strain the crystal is a film on the named plane with a free face, and under uniaxial stress a bar along the named direction with free sides, both by linear elasticity.", "notes": [], "host_crystal": {"space_group": "Pm-3m", "a_b_c_Å": {"PBEsol": [2.862, 2.862, 2.862], "r²SCAN": [2.864, 2.864, 2.864], "RPBE": [2.916, 2.916, 2.916]}, "volume_per_atom_Å3": {"PBEsol": 11.72, "r²SCAN": 11.74, "RPBE": 12.4}, "bulk_modulus_GPa": {"PBEsol": 173, "r²SCAN": 176, "RPBE": 149}, "elastic_constants_in_PBEsol_GPa": {"C11": 225, "C12": 147, "C44": 128}}, "structure_in_PBEsol": {"point_group_within_0.04_Å": "m-3m", "in_words": "One Zn has 8 Ni at 2.50 Å, and lies on a site of Al, which in the perfect crystal has 8 neighbours at a mean 2.48 Å.", "nearest_atoms_Å": ["Zn 0.00 0.00 0.00", "Ni -1.45 -1.45 -1.45", "Ni -1.45 -1.45 1.45", "Ni 1.45 -1.45 -1.45", "Ni 1.45 -1.45 1.45", "Ni -1.45 1.45 -1.45", "Ni 1.45 1.45 -1.45", "Ni -1.45 1.45 1.45", "Ni 1.45 1.45 1.45"]}, "Bader_charges_and_volumes_in_PBEsol": "Zn +0.12 e and 11.6 Å³; the perfect host's Al +1.74 e and 6.2 Å³; the perfect host's Ni -1.74 e and 17.2 Å³", "elastic_dipole_eV": {"PBEsol": [-0.5, -0.5, -0.5, 0.0, 0.0, 0.0], "r²SCAN": [-0.4, -0.4, -0.4, 0.0, 0.0, 0.0], "RPBE": [0.2, 0.2, 0.2, 0.0, 0.0, 0.0]}, "relaxation_volume_Å3": {"PBEsol": -0.5, "r²SCAN": -0.3, "RPBE": 0.2}, "slopes_of_the_formation_energy": {"meV_per_%_of_biaxial_strain": {"(0 0 1)": {"PBEsol": 3, "r²SCAN": 3, "RPBE": -1}}, "meV_per_%_of_strain_under_uniaxial_stress": {"[1 0 0]": {"PBEsol": 1, "r²SCAN": 1, "RPBE": 0}}}, "agreement_of_the_methods": "Each of the defect's volumes and slopes has 3 methods. All are close to zero in every method.", "series_in_PBEsol": {"hydrostatic_pressure": {"volume_change_%": [-1.5, 0.0, 1.5], "pressure_GPa": [2.68, 0.0, -2.5], "defect": {"change_in_formation_energy_meV": [-8, 0, 7], "mean_distance_from_Zn_to_its_8_nearest_Ni_Å": [2.49, 2.502, 2.515]}}, "biaxial_strain_on_(0 0 1)": {"strain_%": [-2.0, -1.0, 0.0, 1.0, 2.0], "stress_GPa": [-3.42, -1.75, 0.0, 1.86, 3.87], "volume_change_per_unit_strain": 0.69, "defect": {"change_in_formation_energy_meV": [-23, -7, 0, 0, -8], "mean_distance_from_Zn_to_its_8_nearest_Ni_Å": [2.49, 2.496, 2.502, 2.507, 2.513]}}, "uniaxial_stress_along_[1 0 0]": {"strain_%": [-1.0, 0.0, 1.0], "stress_GPa": [-1.16, 0.0, 1.02], "volume_change_per_unit_strain": 0.21, "defect": {"change_in_formation_energy_meV": [-2, 0, 0], "mean_distance_from_Zn_to_its_8_nearest_Ni_Å": [2.5, 2.502, 2.503]}}}, "run_times": ["PBEsol relaxation, in the DFT code (128 atoms): 25 s on 32 vCPUs (AMD EPYC).", "PBEsol relaxation and search for lower states of the perfect supercell, in the DFT code (128 atoms): 56 s on 32 vCPUs (AMD EPYC).", "PBEsol relaxation and search for lower states, in the DFT code (128 atoms): 87 s on 32 vCPUs (Intel Xeon).", "PBEsol relaxations and searches for lower states under strain of the perfect supercell, in the DFT code, 3 runs (128 atoms): 116 to 393 s each on 32 vCPUs (AMD EPYC).", "PBEsol relaxations and searches for lower states under strain, in the DFT code, 3 runs (128 atoms): 203 to 970 s each on 32 vCPUs (Intel Xeon).", "r²SCAN relaxation and search for lower states of the perfect supercell, in the DFT code (128 atoms): 123 s on 32 vCPUs (AMD EPYC).", "r²SCAN relaxation and search for lower states, in the DFT code (128 atoms): 734 s on 32 vCPUs (Intel Xeon).", "RPBE relaxation and search for lower states of the perfect supercell, in the DFT code (128 atoms): 76 s on 32 vCPUs (AMD EPYC).", "RPBE relaxation and search for lower states, in the DFT code (128 atoms): 165 s on 32 vCPUs (Intel Xeon)."]}